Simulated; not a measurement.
{"formula": "Ni4PdCu7", "space_group": "P-1", "property": "orbital make-up of the electronic states", "method": {"name": "r²SCAN, with Löwdin's projections of the states", "program": "our DFT code", "known_error": "In our tests on 61 crystals, our DFT code and VASP agreed within 0.05 eV on a centre and 1 point on a share nine times in ten, but another choice of orbitals often changes a share by 10 to 60% of itself, and typically moves a centre by 0.1 eV, or by 0.3 for an early metal's d and 0.7 for a metal's p."}, "notes": ["Our DFT code projects the states on free atoms' orbitals, made orthogonal by Löwdin's method, and our own script averages over energy, so counts and shares are approximate.", "A shell's centre is the mean energy of the middle 80% of its filled states, over all its element's atoms, and its marks are the means around their 10% and 90% points. Its count includes its share of the bonds, so a formally empty shell has one too.", "Energies are from the Fermi level, and states are counted down to −12 eV. A shell may have gaps between its marks, so its centre is a mean and needn't be a level. Weight in a distant band can pull a mark far out, and the centre too.", "Densities of states are of both spins, and are converged to about 5%, except beside narrow peaks and in dips. Those at the Fermi level are averaged over about 0.1 eV, so beside a steep edge they take in its tail.", "The rest of the states lies in shells that aren't named, such as most elements' outer s, or in no orbital, as between the atoms. Most metals' empty p shells aren't projected on, so their neighbours' counts and shares take in part of that weight."], "caution": "The crystal's structure or ground state is in some doubt; see the notes after the results.", "structure": {"cell": {"a": 4.348, "b": 5.089, "c": 6.657, "alpha": 100.95, "beta": 108.47, "gamma": 89.94}, "sites": [["Ni", "2i", 0.0005, 0.1714, 0.6606], ["Ni", "2i", 0.497, 0.5871, 0.3363], ["Pd", "1a", 0, 0, 0], ["Cu", "1c", 0, 0.5, 0], ["Cu", "2i", 0.0023, 0.3385, 0.3382], ["Cu", "2i", 0.4913, 0.9156, 0.6618], ["Cu", "2i", 0.4975, 0.2587, 0.9988]], "relaxed_in": "r²SCAN", "starting_structure": "a calculated one from the Alexandria database"}, "values": {"filled_shells": {"Ni 3d": {"electrons_per_atom": 8.9, "centre_eV": -1.63, "lower_mark_eV": -3.8, "upper_mark_eV": -0.5}, "Pd 4d": {"electrons_per_atom": 9.5, "centre_eV": -3.33, "lower_mark_eV": -5.3, "upper_mark_eV": -1.0}, "Cu 3d": {"electrons_per_atom": 9.8, "centre_eV": -2.88, "lower_mark_eV": -4.4, "upper_mark_eV": -1.3}}, "states_at_the_fermi_level_per_eV_per_atom": 0.69, "mean_states_per_eV_per_atom_in_ranges_from_the_fermi_level": {"−1.5 to 0 eV": 1.73, "−0.3 to 0 eV": 0.78, "0 to 0.3 eV": 0.55, "0 to 1.5 eV": 0.37}, "shares_at_the_fermi_level_percent": {"Ni 3d": 66, "Cu 3d": 13, "Pd 4d": 4, "the rest": 17}, "states_at_the_fermi_level_per_eV_per_atom_of_its_element": {"Ni 3d": 1.36, "Pd 4d": 0.33, "Cu 3d": 0.15}}, "ground_state": {"method": "r²SCAN", "program": "our DFT code", "energy_above_hull_meV_per_atom": 64, "magnetic_order": "antiferromagnetic", "kind_of_order_is_decided_in_this_method": false}, "notes_on_the_results": {"notes": ["Within 1.5 eV of the Fermi level the density of states, per eV and atom and averaged over about 0.1 eV, is highest (2.34) at −1.05 eV. Within 1.5 eV of the Fermi level it is lowest (0.28) at +1.15 eV.", "The remaining notes are on the crystal's structure and ground state.", "The magnetic order is undecided, since the lowest states are too close to rank with confidence. DFT often gives a metal weak moments that the real one lacks, so this one's may not be real."]}, "run_times": {"this_property": ["Our DFT code, r²SCAN single point with density of states (24 atoms, 168 k-points, 1,170-point k-mesh for the density of states, spin-polarised): 9.3 min on 16 vCPUs (Intel Xeon)."]}}